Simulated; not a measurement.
{"formula": "Pd5ZnP", "space_group": "P4/mmm", "property": "surface energy and work function", "of": {"face": "(1 0 0)", "termination": "half a plane of Pd2Zn, with Pd3P at 1.95 Å beneath it as cut"}, "method": {"name": "r²SCAN on a slab", "program": "dft", "known_error": "In our r²SCAN tests, work functions were 0.2 eV too low on average and up to 0.7 (37 faces of 16 crystals), and five elements' mean surface energies within 21% of measurement; compounds' are untested."}, "notes": ["The surface stress is rough: in our test on one face of a metal, it went from 0.8 to 1.9 N/m with the mesh and the thickness.", "The cut leaves half of one plane on each side, and a face that ends in a whole plane can have very different values.", "The cut breaks 26.5 Pd–Pd (2.75 to 2.82 Å), 15.1 Pd–Zn (2.75 to 2.78 Å) and 7.6 Pd–P (2.41 Å) bonds per nm², for the two new faces together.", "The slab is bare and stoichiometric. A learned potential (PET-OMat) chose its cut and starting positions, from which r²SCAN relaxed it. A reconstruction may have been missed, and no other thickness was tried."], "structure": {"cell": {"a": 3.893, "c": 6.797}, "sites": [["Pd", "1a", 0, 0, 0], ["Pd", "4i", 0, 0.5, 0.2922], ["Zn", "1c", 0.5, 0.5, 0], ["P", "1b", 0, 0, 0.5]], "relaxed_in": "r²SCAN", "starting_structure": "a calculated one from the Materials Project", "slab": {"atoms": 56, "thickness_A": 15.6, "surface_cell": {"a": 3.89, "b": 13.59, "gamma": 90.0}}}, "values": {"surface_energy_J_per_m2": 1.56, "work_function_eV": 4.55, "tensile_surface_stress_averaged_over_directions_N_per_m": 1.3, "outer_atoms_move_out_from_slab_middle_A": {"Pd": -0.13, "Zn": -0.33}}, "ground_state": {"method": "r²SCAN", "program": "dft", "energy_above_hull_meV_per_atom": 0, "magnetic_order": "none"}, "notes_on_the_results": {"notes": ["Another cut of this face gives 1.52 J/m², as the mean of its two sides."]}, "run_times": {"this_property": ["The learned potential PET-OMat, first guess at the structure, which DFT may not use (7 atoms): 9 s on 4 vCPUs (AMD EPYC).", "The learned potential PET-OMat, screening and relaxations of candidate slabs, 3 runs (at most 112 atoms): from 35 s (1 face) to 3.5 min (13 faces) on 16 vCPUs, summing to 4.7 min.", "r²SCAN relaxation in a fixed cell, 5 runs (cell with vacuum): from 28 s (28 atoms, 49 k-points, 4 steps) to 91 s (56 atoms, 30 k-points, 5 steps) on 16 vCPUs (AMD EPYC), summing to 4.3 min.", "r²SCAN single point, 8 runs: from 17 s (14 atoms, 10×10×10 k-mesh) to 96 s (56 atoms, 56 k-points, cell with vacuum) on 16 vCPUs (AMD EPYC), summing to 5.9 min.", "r²SCAN single point, 2 runs (7 atoms): 36 s (1,904 k-points) and 48 s (1,960 k-points) on 4 vCPUs (AMD EPYC).", "Together these used 4.1 vCPU-hours.", "These runs were for 5 cuts of its faces together."]}}